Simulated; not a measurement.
{"material": "amorphous SiO₂/largely crystalline HfO₂ with an oxide layer of 75% Li and 25% Na", "family": "dipole layers between amorphous silica and largely crystalline hafnia", "design": {"dopant": "Li", "codopant": "Na", "share": 25}, "added_cations_1e14_per_cm2": {"Li": 5.44, "Na": 1.81}, "method": "Learned potentials made this structure. NEP89 quenched the two films, and PET-MAD relaxed them, and then, with every mass set to 25 u, melted the middle of the stack at 5000 K, held it at 3200 K for 4.5 ps, cooled it to 1400 K in 9 ps and then to 100 K, and relaxed it. r²SCAN at 500 eV (PAW, Γ point, dipole correction) then relaxed it for up to 12 steps, towards 0.12 eV/Å. Atoms tagged 0 stayed where the potentials put them, and those tagged 2 moved as one body. The undoped stacks' and crystalline oxides' values were calculated beforehand in the DFT code, with the same PAW files. A threshold shift is the vacuum step of a blank, which is the same stack with a layer of HfO₂, less this stack's.", "check_against_measurements": "This method missed its check: for six elements, differences between mean shifts were 0.32 V off, where 0.25 was allowed and predicting no change gives 0.44. That supports a large change's direction, and not its size. The other quantities are unchecked. No measured shift was compared for Li. No measured shift was compared for Na.", "limits": "There is no silicon channel, gate metal or fixed charge, and the layer was put at the interface by hand. The potentials have no explicit long-range electrostatics. PET-MAD's energies favour large dipoles more than r²SCAN's do, so it probably exaggerates differences between layers. The slab's free faces can set its gap. The melt's height is fixed by an assumed volume for each oxide, which the added thickness mostly repeats.", "note": "This is one small glass. Its step scatters from glass to glass by 0.6 to 1.2 V, depending on the layer, so only the mean of many is a prediction. A state's shares are as the DFT code divides it among the atoms, and another division would give other shares.", "zero_of_the_shifts": "The blank only adds HfO₂ to HfO₂, which should shift nothing, yet its vacuum step lies 0.26 ± 0.05 V from that of the stack with no layer, for an unknown cause. So the zero of these shifts is unsure by about that much, and those from the blank were mostly more negative than the measured ones.", "threshold_shift_of_all_cells_V": {"mean": -1.028, "standard_error": 0.078, "cells": 127, "mean_from_the_stack_with_no_layer": -0.762}, "r2SCAN": {"vacuum_step_hafnia_less_silica_eV": -0.99, "slab_gap_eV": 4.392, "highest_filled_state_shares": {"Si": 0.04, "O": 0.93, "Hf": 0.01, "Li": 0.01, "Na": 0.0}, "lowest_empty_state_shares": {"Si": 0.0, "O": 0.4, "Hf": 0.59, "Li": 0.0, "Na": 0.0}, "threshold_shift_V": -1.092, "largest_force_left_eV_per_angstrom": 0.093, "dopants": {"Li": {"effective_coordination_number": 3.14, "oxygen_bond_angstrom": 1.916, "share_of_its_oxygens_on_Si": 0.65, "share_of_its_oxygens_on_Hf": 0.41}, "Na": {"effective_coordination_number": 5.12, "oxygen_bond_angstrom": 2.489, "share_of_its_oxygens_on_Si": 0.77, "share_of_its_oxygens_on_Hf": 0.38}}, "Si_O_Si_bridges": 41, "oxygens_on_one_Si": 14, "O_O_bonds": 0}, "structure_from_the_learned_potentials": {"cell_angstrom": [10.5, 10.5, 27.0], "elements": "Si Si Si O O Si O Si O O O O O Si O Si O Si O O O Si O O Si O O O O O Si Si Si O Si Si O Si O O O O Si O Si O O O O O Si Si O O O Si Si O O O Si O O Si O O O O O O O O Hf O O O Hf O O O O O O O O O O O Hf Hf O O O O Hf O Hf Hf Hf Hf Hf O O O O Hf O Hf O Hf Hf O O O O Hf O O Hf O Hf Hf Hf O O Hf Hf O Hf Hf O O O O Hf O O O O O O O O O Li O Li Li Na O O O Na Li Li Li", "tags": "100000100111101010100010000011111100110000011010001111111110111101101000122212212212222111111221112121211212122211211122211221112212212111221221111111111111", "positions_angstrom": [[3.723, 6.359, 11.778], [4.351, 6.326, 8.602], [2.448, 8.462, 7.754], [2.838, 4.144, 5.913], [7.627, 9.33, 5.056], [5.653, 1.527, 7.503], [5.238, 0.693, 8.785], [7.677, 0.293, 5.75], [6.146, 0.677, 6.184], [0.328, 4.506, 13.09], [7.106, 8.725, 16.456], [4.017, 6.183, 10.162], [5.895, 6.245, 15.803], [7.079, 5.138, 5.856], [0.804, 0.098, 10.706], [1.261, 4.443, 6.163], [1.091, 3.833, 10.385], [0.442, 7.311, 6.104], [3.302, 7.833, 12.134], [1.574, 8.473, 6.37], [0.241, 3.421, 5.362], [9.214, 2.897, 5.678], [8.596, 5.1, 11.912], [8.537, 1.519, 5.019], [8.112, 7.9, 5.686], [5.745, 7.101, 8.444], [7.882, 7.853, 7.307], [10.353, 6.924, 7.555], [9.244, 4.2, 9.447], [0.369, 0.87, 13.646], [0.039, 7.617, 9.079], [9.781, 10.314, 10.423], [8.06, 4.903, 10.38], [0.309, 6.218, 9.869], [7.291, 6.694, 8.296], [4.309, 4.074, 6.592], [8.957, 0.092, 11.868], [9.33, 1.069, 13.127], [3.362, 9.729, 8.101], [4.557, 2.524, 6.904], [8.149, 4.062, 5.294], [8.451, 0.153, 7.168], [8.473, 1.536, 8.036], [9.578, 8.781, 9.755], [3.696, 0.373, 9.219], [7.405, 5.312, 7.448], [1.472, 8.375, 9.042], [3.285, 7.091, 7.668], [7.002, 2.208, 8.106], [9.685, 7.836, 5.251], [6.511, 7.766, 15.17], [9.198, 4.242, 13.136], [7.974, 6.437, 9.722], [4.962, 5.687, 12.662], [9.045, 2.628, 12.721], [1.877, 1.455, 13.483], [4.317, 0.928, 11.983], [9.014, 0.999, 9.487], [1.869, 2.616, 12.358], [4.376, 4.826, 8.026], [1.45, 4.132, 11.976], [6.73, 4.077, 10.373], [2.541, 5.256, 11.99], [0.271, 4.695, 9.248], [0.984, 4.418, 7.783], [2.805, 1.662, 9.157], [3.984, 10.319, 10.759], [9.368, 2.627, 7.276], [5.574, 0.61, 12.99], [7.318, 6.586, 5.121], [1.026, 5.926, 5.526], [5.529, 4.662, 5.666], [0.958, 9.685, 17.864], [3.692, 6.324, 20.158], [6.179, 1.078, 21.917], [3.692, 9.824, 20.16], [6.35, 2.832, 17.776], [6.221, 6.325, 19.96], [0.974, 6.32, 19.982], [7.574, 4.369, 18.036], [6.178, 4.576, 21.915], [3.379, 1.071, 21.978], [4.91, 1.152, 18.288], [8.619, 8.072, 21.981], [0.933, 4.571, 21.938], [6.179, 8.081, 21.91], [8.948, 2.818, 20.166], [5.224, 2.911, 15.996], [6.1, 9.948, 17.742], [6.288, 6.14, 17.914], [7.599, 0.79, 17.778], [10.342, 4.673, 18.258], [2.402, 5.534, 16.85], [6.221, 9.832, 19.956], [2.23, 6.322, 21.561], [3.274, 4.478, 14.564], [1.02, 6.42, 17.891], [9.025, 4.608, 16.601], [10.066, 1.069, 20.461], [9.248, 1.238, 16.561], [7.472, 9.823, 21.545], [5.3, 8.03, 18.238], [0.975, 9.823, 19.98], [3.007, 0.432, 12.929], [10.402, 6.312, 16.102], [2.23, 2.82, 21.561], [8.139, 6.486, 17.204], [10.063, 4.569, 20.463], [10.017, 9.8, 16.276], [7.471, 6.322, 21.548], [2.23, 9.822, 21.562], [8.948, 9.82, 20.164], [10.091, 8.07, 18.25], [10.374, 1.041, 18.242], [6.223, 2.821, 19.958], [1.856, 3.947, 15.837], [4.514, 2.363, 11.344], [2.469, 10.423, 16.837], [7.471, 2.819, 21.547], [3.379, 8.072, 21.977], [4.81, 4.574, 20.442], [5.144, 4.776, 14.446], [9.13, 7.903, 16.202], [0.976, 2.816, 19.979], [3.694, 2.823, 20.162], [6.396, 1.612, 14.611], [3.632, 1.42, 16.55], [5.112, 4.541, 18.282], [4.809, 8.076, 20.439], [4.811, 1.074, 20.441], [10.415, 2.999, 16.168], [0.935, 8.073, 21.938], [8.617, 4.569, 21.979], [7.991, 7.545, 14.55], [10.064, 8.072, 20.463], [2.554, 2.884, 17.316], [2.127, 8.069, 17.884], [7.774, 2.68, 16.201], [0.935, 1.073, 21.938], [8.621, 1.068, 21.98], [2.418, 2.003, 14.901], [8.949, 6.321, 20.169], [3.378, 4.573, 21.976], [5.4, 0.345, 15.938], [5.58, 3.904, 11.768], [8.363, 0.817, 14.448], [3.768, 3.128, 9.774], [1.388, 1.795, 10.258], [3.622, 7.737, 16.264], [6.13, 3.29, 13.594], [8.665, 4.645, 14.579], [5.204, 8.331, 14.552], [6.878, 1.839, 10.603], [4.374, 8.939, 13.134], [2.278, 9.274, 11.29], [0.837, 2.797, 18.189]]}, "structure_after_r2SCAN": {"cell_angstrom": [10.5, 10.5, 27.0], "elements": "Si Si Si O O Si O Si O O O O O Si O Si O Si O O O Si O O Si O O O O O Si Si Si O Si Si O Si O O O O Si O Si O O O O O Si Si O O O Si Si O O O Si O O Si O O O O O O O O Hf O O O Hf O O O O O O O O O O O Hf Hf O O O O Hf O Hf Hf Hf Hf Hf O O O O Hf O Hf O Hf Hf O O O O Hf O O Hf O Hf Hf Hf O O Hf Hf O Hf Hf O O O O Hf O O O O O O O O O Li O Li Li Na O O O Na Li Li Li", "tags": "100000100111101010100010000011111100110000011010001111111110111101101000122212212212222111111221112121211212122211211122211221112212212111221221111111111111", "positions_angstrom": [[3.53, 6.299, 11.729], [4.351, 6.326, 8.602], [2.448, 8.462, 7.754], [2.838, 4.144, 5.913], [7.627, 9.33, 5.056], [5.653, 1.527, 7.503], [5.192, 0.739, 8.798], [7.677, 0.293, 5.75], [6.146, 0.677, 6.184], [0.228, 4.262, 13.154], [6.793, 8.556, 16.3], [3.952, 6.154, 10.142], [5.537, 6.104, 15.643], [7.079, 5.138, 5.856], [0.715, 0.044, 10.706], [1.261, 4.443, 6.163], [0.921, 3.749, 10.358], [0.442, 7.311, 6.104], [3.067, 7.766, 12.055], [1.574, 8.473, 6.37], [0.241, 3.421, 5.362], [9.214, 2.897, 5.678], [8.649, 5.018, 11.824], [8.537, 1.519, 5.019], [8.112, 7.9, 5.686], [5.745, 7.101, 8.444], [7.882, 7.853, 7.307], [10.353, 6.924, 7.555], [9.16, 4.215, 9.331], [0.169, 0.707, 13.503], [0.038, 7.591, 9.07], [9.704, 10.254, 10.379], [8.011, 4.876, 10.329], [0.281, 6.189, 9.853], [7.291, 6.694, 8.296], [4.309, 4.074, 6.592], [8.786, -0.052, 11.765], [9.129, 0.937, 13.014], [3.362, 9.729, 8.101], [4.557, 2.524, 6.904], [8.149, 4.062, 5.294], [8.451, 0.153, 7.168], [8.473, 1.536, 8.036], [9.537, 8.74, 9.688], [3.636, 0.404, 9.174], [7.405, 5.312, 7.448], [1.469, 8.359, 9.046], [3.285, 7.091, 7.668], [7.002, 2.208, 8.106], [9.685, 7.836, 5.251], [6.168, 7.616, 15.016], [9.073, 4.079, 13.054], [7.937, 6.431, 9.734], [4.722, 5.601, 12.638], [8.878, 2.493, 12.57], [1.674, 1.286, 13.322], [4.174, 0.868, 11.901], [9.012, 0.996, 9.474], [1.731, 2.462, 12.216], [4.376, 4.826, 8.026], [1.315, 4.005, 11.946], [6.675, 4.061, 10.358], [2.331, 5.198, 11.878], [0.2, 4.676, 9.214], [0.984, 4.418, 7.783], [2.696, 1.654, 9.074], [3.858, 10.276, 10.678], [9.368, 2.627, 7.276], [5.434, 0.505, 12.863], [7.318, 6.586, 5.121], [1.026, 5.926, 5.526], [5.529, 4.662, 5.666], [0.625, 9.501, 17.689], [3.332, 6.142, 19.976], [5.819, 0.896, 21.735], [3.332, 9.642, 19.978], [5.99, 2.688, 17.631], [5.861, 6.142, 19.779], [0.614, 6.138, 19.8], [7.223, 4.212, 17.899], [5.818, 4.394, 21.733], [3.019, 0.888, 21.796], [4.565, 0.993, 18.12], [8.259, 7.89, 21.799], [0.573, 4.389, 21.756], [5.819, 7.899, 21.729], [8.588, 2.635, 19.984], [4.896, 2.8, 15.831], [5.766, 9.786, 17.558], [5.946, 5.981, 17.744], [7.283, 0.579, 17.615], [10.007, 4.491, 18.088], [2.056, 5.371, 16.642], [5.861, 9.649, 19.775], [1.87, 6.139, 21.379], [2.934, 4.28, 14.357], [0.685, 6.244, 17.707], [8.691, 4.426, 16.475], [9.706, 0.887, 20.279], [8.93, 1.044, 16.42], [7.112, 9.64, 21.363], [4.957, 7.861, 18.06], [0.615, 9.64, 19.798], [2.872, 0.309, 12.838], [10.059, 6.13, 15.931], [1.87, 2.638, 21.379], [7.79, 6.304, 17.01], [9.703, 4.387, 20.281], [9.708, 9.618, 16.092], [7.111, 6.14, 21.366], [1.87, 9.639, 21.38], [8.588, 9.638, 19.982], [9.742, 7.89, 18.063], [10.054, 0.849, 18.084], [5.863, 2.638, 19.776], [1.51, 3.781, 15.641], [4.359, 2.316, 11.279], [2.165, 10.253, 16.704], [7.111, 2.636, 21.365], [3.019, 7.889, 21.795], [4.45, 4.392, 20.26], [4.807, 4.583, 14.37], [8.797, 7.719, 16.011], [0.616, 2.634, 19.797], [3.334, 2.641, 19.98], [6.161, 1.523, 14.506], [3.304, 1.261, 16.394], [4.762, 4.377, 18.094], [4.449, 7.893, 20.257], [4.451, 0.892, 20.259], [10.081, 2.793, 16.029], [0.574, 7.891, 21.756], [8.257, 4.386, 21.797], [7.633, 7.369, 14.375], [9.704, 7.89, 20.281], [2.223, 2.734, 17.131], [1.786, 7.888, 17.732], [7.444, 2.505, 16.083], [0.575, 0.891, 21.756], [8.261, 0.886, 21.798], [2.143, 1.84, 14.754], [8.589, 6.139, 19.987], [3.018, 4.391, 21.794], [5.11, 0.245, 15.776], [5.452, 3.895, 11.697], [8.138, 0.708, 14.307], [3.61, 3.13, 9.729], [1.247, 1.739, 10.166], [3.265, 7.6, 16.081], [5.898, 3.189, 13.484], [8.418, 4.449, 14.445], [4.865, 8.24, 14.453], [6.781, 1.811, 10.601], [4.095, 8.927, 13.04], [2.14, 9.192, 11.14], [0.509, 2.61, 17.997]]}, "run_times": ["melt and quench of 2 cells with the learned potential PET-MAD, 64 runs (156 atoms): 2,222 to 4,991 s each on 4 vCPUs (AMD EPYC, Intel Xeon).", "r²SCAN relaxation, 127 runs (156 atoms): 95 to 758 s each on 16 vCPUs (AMD EPYC, Intel Xeon).", "HSE06 single point, 4 runs (156 atoms): 324 to 595 s each on 16 vCPUs (AMD EPYC, Intel Xeon)."]}